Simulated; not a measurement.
{"formula": "MgRhCuGa", "space_group": "Pmmm", "property": "relaxed structure and formation energy", "method": {"name": "r²SCAN", "program": "dft", "known_error": "On alloys and other crystals with few anions or none in our tests, it missed measured formation enthalpies by 0.05 eV per atom and volumes by 1.5% on average. Its competing phases and elements may have used any of our builds. Put on one zero, their energies agreed within 0.13 meV per atom in nine of ten, but about one magnetic run in fifty ended in another state."}, "notes": ["The hull is built from a list of measured and predicted phases of these elements, in the same method. Most of those were relaxed by a learned potential and then loosely by DFT, which in a few left the potential's cell as it was.", "In our tests the cohesive energies of 22 transition metals missed by 0.4 eV per atom on average, and a compound carries its elements' errors in proportion.", "The states at the Fermi level are averaged over about 0.1 eV.", "The formation energy is relative to hcp Mg, fcc Rh, fcc Cu and α-Ga.", "Our list of phases has no other structure of this formula, so none was compared."], "values": {"formation_energy_eV_per_atom": -0.402, "energy_above_hull_meV_per_atom": 106, "cohesive_energy_eV_per_atom": 3.87, "band_gap_eV": 0.0, "states_at_fermi_level_per_eV_per_atom": 0.45, "unenhanced_sommerfeld_coefficient_mJ_per_K2_per_mol_of_atoms": 1.07, "density_g_per_cm3": 7.78, "volume_Å3_per_atom": 13.9, "magnetic_order": "none", "dimensions_of_bonding": 3, "is_polar": false, "nearest_neighbours_Å": {"Mg–Cu": 2.61, "Rh–Ga": 2.61}, "neighbours": {"Mg": "4 Cu at 2.61 Å, 4 Rh at 2.64 Å, 4 Ga at 3.01 Å and 2 Mg at 3.06 Å", "Rh": "4 Ga at 2.61 Å, 4 Mg at 2.64 Å, 4 Cu at 3.01 Å and 2 Rh at 3.06 Å", "Cu": "4 Mg at 2.61 Å, 4 Ga at 2.64 Å, 4 Rh at 3.01 Å and 2 Cu at 3.06 Å", "Ga": "4 Rh at 2.61 Å, 4 Cu at 2.64 Å, 4 Mg at 3.01 Å and 2 Ga at 3.06 Å"}, "lowest_mixture_of_other_formulas": [{"formula": "Mg2Cu3Ga", "space_group": "P6_3/mmc", "share_of_atoms": 0.5, "formation_energy_eV_per_atom": -0.238, "structure_is_from": "Alexandria"}, {"formula": "MgRh3Ga2", "space_group": "P-3m1", "share_of_atoms": 0.5, "formation_energy_eV_per_atom": -0.778, "structure_is_by_analogy": true}], "energy_above_that_mixture_meV_per_atom": 106}, "structure": {"cell": {"a": 3.06, "b": 4.234, "c": 4.291}, "sites": [["Mg", "1a", 0, 0, 0], ["Rh", "1d", 0.5, 0, 0.5], ["Cu", "1f", 0.5, 0.5, 0], ["Ga", "1g", 0, 0.5, 0.5]], "relaxed_in": "r²SCAN", "before_relaxation": {"source": "a calculated one from the Alexandria database", "space_group": "Pmmm", "cell": {"a": 3.437, "b": 4.058, "c": 4.132}, "sites": [["Mg", "1a", 0, 0, 0], ["Rh", "1d", 0.5, 0, 0.5], ["Cu", "1f", 0.5, 0.5, 0], ["Ga", "1g", 0, 0.5, 0.5]]}}, "notes_on_the_results": {"notes": ["DFT reaches this structure both by itself and after a learned potential has taken the relaxation's first steps. No distortion of lower symmetry was looked for, except any that an order of spins or orbitals brings, so the crystal may be unstable against one.", "No lower state came from starting with parallel or opposed spins."]}, "run_times": {"relaxation_and_ground_state": ["The learned potential PET-MAD, first guess at the structure, which DFT may not use (4 atoms): 8 s on 4 vCPUs (Intel Xeon).", "r²SCAN single point, 11 runs: from 6 s (4 atoms, 560 k-points, light settings) to 25 s (8 atoms, 288 k-points, spin-polarised, light settings) on 4 vCPUs (Intel Xeon), summing to 2.7 min.", "r²SCAN relaxation, 4 runs (4 atoms): from 10 s (240 k-points, 5 steps) to 27 s (686 k-points, 9 steps) on 4 vCPUs (Intel Xeon), summing to 79 s.", "r²SCAN relaxation (4 atoms, 3,630 k-points, 6 steps): 14 s on 16 vCPUs (Intel Xeon).", "r²SCAN single point with band energies (4 atoms, 784 k-points, bands at 606 k-points): 17 s on 4 vCPUs (Intel Xeon).", "Together these used 21 vCPU-minutes."]}}